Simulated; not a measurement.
{"formula": "Mg2SnGeP4", "space_group": "I-4", "property": "self-trapping of a carrier as a small polaron", "of": {"carrier": "electron"}, "method": {"name": "r²SCAN supercell at one k-point, searched from several distortions in PBEsol, with the carrier's self-interaction avoided by taking its energy from an orbital of the distorted, neutral cell and its forces from a run with a twentieth of it", "program": "VASP 6.6.1, with our DFT code for the permittivities", "known_error": "In 34 cases in oxides and halides, of which only three were free holes, it agreed with measurement on whether a carrier traps itself."}, "notes": ["A starting distortion around a single atom was calculated for Ge and Sn, and for no other element.", "Only a few of the crystal's bonds and sites were distorted, so a trap elsewhere isn't ruled out.", "The values leave out spin–orbit coupling.", "The remaining notes are on the crystal's structure and ground state.", "The gap in r²SCAN is typically 20 to 30% too narrow, by our tests."], "structure": {"cell": {"a": 5.827, "c": 11.085}, "sites": [["Mg", "2a", 0, 0, 0], ["Mg", "2c", 0, 0.5, 0.25], ["Sn", "2b", 0, 0, 0.5], ["Ge", "2d", 0, 0.5, 0.75], ["P", "8g", 0.2329, 0.2652, 0.6309]], "relaxed_in": "r²SCAN", "starting_structure": "a calculated one from the Open Quantum Materials Database"}, "values": {"trapping_energy_eV": 0.0}, "ground_state": {"method": "r²SCAN", "program": "our DFT code", "energy_above_hull_meV_per_atom": 7, "magnetic_order": "none"}, "notes_on_the_results": {"notes": ["The supercell has 48 atoms, and its images lie 10.8 Å apart. In that cell, at one mean-value k-point, away from Γ, VASP relaxed two starting distortions with PBEsol, in which none bound the electron, and then the likeliest of them with r²SCAN. In r²SCAN, at that k-point, the undistorted cell's lowest empty orbital is 45% on P, 37% on Ge and 15% on Sn, counting only what lies within spheres about the atoms, which would miss much of it if it is s-like.", "No self-trapped electron was found. From the likeliest starting structure it spread too far to count as localised in both functionals, even when the forces that it exerts on the atoms were artificially increased. So the trapping energy is given as 0. A large polaron, wider than the cell, isn't ruled out."]}, "run_times": {"this_property": ["Our DFT code, r²SCAN single point (8 atoms, 4×4×4 k-mesh): 5 s on 4 vCPUs (Intel Xeon 6975P-C).", "Our DFT code, r²SCAN DFPT Γ-point phonons, permittivity and Born charges with their ground state (8 atoms, 75 k-points, 7×7×7 k-mesh for the density and further k-points of its own for the field's response): 69 s on 4 vCPUs (AMD EPYC 9R45).", "pydefect, finite-size charge corrections, 3 runs: 2 s each on 4 vCPUs (Intel Xeon), summing to 6 s."]}}